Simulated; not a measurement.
{"formula": "Sr3CaSn4O12", "space_group": "Pm", "property": "Bader charges", "method": {"name": "r²SCAN, with Bader's analysis of the density", "program": "our DFT code", "known_error": "In our tests on over 100 crystals, our DFT code's and VASP's mean charges of an element differed by 0.01 e in the median, and by about 0.3 e at most, in perchlorates, where our DFT code's match a calculation with all the electrons."}, "notes": ["A Bader charge is not an oxidation state: in a salt it's usually smaller, and in an alloy it also counts how the atoms share the space.", "Our own script averages the atoms' charges, and gives any maximum of the density on a bond between two like atoms of a non-metal or metalloid to those atoms.", "The values leave out spin–orbit coupling.", "The remaining notes are on the crystal's structure and ground state.", "The gap in r²SCAN is typically 20 to 30% too narrow, by our tests."], "values": {"mean_charges_e": {"Sr": 1.62, "Ca": 1.62, "Sn": 2.58, "O": -1.4}, "mean_basin_volumes_Å3": {"Sr": 15.7, "Ca": 12.2, "Sn": 9.6, "O": 13.6}}, "structure": {"cell": {"a": 5.672, "b": 8.047, "c": 5.721, "beta": 89.93}, "sites": [["Sr", "1a", 0, 0, 0], ["Sr", "1a", 0.4836, 0, 0.4932], ["Sr", "1b", 0.4975, 0.5, 0.5594], ["Ca", "1b", 0.9841, 0.5, 0.0738], ["Sn", "2c", 0.4922, 0.2523, 0.0279], ["Sn", "2c", 0.993, 0.2517, 0.5307], ["O", "1a", 0.5627, 0, 0.0372], ["O", "1a", 0.9206, 0, 0.5507], ["O", "1b", 0.0632, 0.5, 0.4916], ["O", "1b", 0.4007, 0.5, 0.0158], ["O", "2c", 0.2069, 0.2113, 0.244], ["O", "2c", 0.2836, 0.2151, 0.7393], ["O", "2c", 0.708, 0.288, 0.3127], ["O", "2c", 0.787, 0.299, 0.8224]], "relaxed_in": "r²SCAN", "starting_structure": "a calculated one from the Materials Project"}, "ground_state": {"method": "r²SCAN", "program": "our DFT code", "energy_above_hull_meV_per_atom": 8, "magnetic_order": "none"}, "run_times": {"this_property": ["Our DFT code, r²SCAN single point with Bader charges (20 atoms, 150 k-points): 19 s on 16 vCPUs (AMD EPYC)."]}}